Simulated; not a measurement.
{"material": "monolayer PtTe₂ on Rh(111)", "family": "contacts to monolayer semiconductors", "design": {"channel": "1T-PtTe2", "contact": "Rh", "face": null}, "system": "monolayer PtTe₂ on Rh(111)", "channel": "PtTe₂", "contact": "Rh", "contact_structure": "fcc", "contact_face": "(111)", "method": "One unstrained sheet on a slab of the contact, relaxed in r²SCAN+rVV10 by our DFT code, with 0.1 eV of Gaussian smearing, from a structure that the learned potential PET-MAD had chosen and relaxed. The free sheet's HSE06 band edges, with spin–orbit shifts from r²SCAN in VASP, are placed by the electrostatic potential at the sheet's innermost atoms. The values are the cells' weighted mean.", "check_against_measurements": {"summary": "Against published spectra of 18 monolayers on clean conductors (such as those of Bruix et al.), hole barriers were 0.20 eV off (root mean square, and 0.64 at worst), and the change from one channel to another 0.13 eV off, while three monolayer transistors' electron barriers (Xing et al. and Liu et al.) were 0.16 to 0.63 eV under the calculated ones. The change from one contact to another is much less sure: in those spectra it was 0.23 eV off, no better than predicting no change (0.20), and in devices, mostly of thicker flakes that were calculated as one sheet, it was 0.34 eV off against 0.42, a gain that rests on one laboratory's series, with only 5 of 14 large calculated changes measured at half their size or more. One more measured contact gave no result, as its relaxation didn't settle. A later comparison, with one spectrum each of MoSSe, WSSe, PtTe₂, phosphorene, arsenene and PbI₂ (such as that of Sakano et al.), was worse: their hole barriers were 0.38 eV off (0.73 for phosphorene), and a change of channel 0.41 eV, against 0.73 for predicting none. Beyond those, only the dichalcogenides of Mo and W, PtSe₂, InSe and GaSe were compared. The other properties, the metallic compounds and most of the other contacts weren't.", "properties": {"electron barrier": {"bar": "missed, with an error of 0.23 eV in a change of contact in spectra, against 0.20 for predicting no change, though it met the bar in devices and, over all the spectra, for a change of channel", "least_change_taken_as_resolved": "0.45 eV"}, "hole barrier": {"bar": "missed, with an error of 0.23 eV in a change of contact in spectra, against 0.20 for predicting no change, though it met the bar in devices and, over all the spectra, for a change of channel", "least_change_taken_as_resolved": "0.45 eV"}}, "failed": {"a barrier's change between two contacts, against spectra": "an error in a change of 0.23 eV, against a bar of 0.40 and 0.20 for predicting no change, though it beat that against devices"}}, "limits": "This is an ideal, clean and static contact to an undoped sheet, unlike a metal that is evaporated straight onto one. The free sheet's edges are moved rigidly, which leaves out the contact's screening of the gap and the mixing of their states. Barriers read from transistors can be far lower. Only pure Fe, Co and Ni have spin, and no charge density wave is looked for, though a contact's free top layer can relax into one. The sheet can shift one thin slab's work function by up to about 0.3 eV.", "caution": "Some of these results are doubtful; see the notes after them.", "definitions": "The electron barrier is the sheet's conduction edge less the Fermi level, and the hole barrier the Fermi level less its valence edge. The spacing is between the two facing planes of atoms. The work of separation parts the two without letting either relax.", "free_sheet": {"structure": "1T", "lattice_A": [3.959, 3.959], "ionisation_energy_eV": 4.578, "electron_affinity_eV": 3.926}, "values": {"electron_barrier_eV": 1.062, "hole_barrier_eV": -0.411, "work_function_of_slab_underside_eV": 5.276, "vacuum_level_change_on_adding_sheet_eV": -0.501, "rigid_work_of_separation_J_per_m2": 2.04, "spacing_between_outer_planes_A": 2.34}, "cells": [{"contact_thickness": "4 planes", "contact_strains": [-0.0146, -0.0146], "area_A2": 54.28, "weight": 0.5, "values": {"electron_barrier_eV": 1.071, "hole_barrier_eV": -0.42, "work_function_of_slab_underside_eV": 5.251, "vacuum_level_change_on_adding_sheet_eV": -0.461, "rigid_work_of_separation_J_per_m2": 2.048, "spacing_between_outer_planes_A": 2.332}, "largest_force_eV_per_A": 0.009, "structure_from_learned_potential": {"cell_A": [[7.917, 0.0, 0.0], [-3.959, 6.856, 0.0], [0.0, 0.0, 25.856]], "symbols": ["Te", "Pt", "Te", "Te", "Pt", "Te", "Te", "Pt", "Te", "Te", "Pt", "Te", "Rh", "Rh", "Rh", "Rh", "Rh", "Rh", "Rh", "Rh", "Rh", "Rh", "Rh", "Rh", "Rh", "Rh", "Rh", "Rh", "Rh", "Rh", "Rh", "Rh", "Rh", "Rh", "Rh", "Rh", "Rh", "Rh", "Rh", "Rh", "Rh", "Rh", "Rh", "Rh", "Rh", "Rh", "Rh", "Rh"], "positions_A": [[2.636, 4.577, 18.856], [2.638, 6.847, 17.435], [4.62, 5.716, 15.895], [0.62, 7.983, 18.826], [0.646, 10.298, 17.437], [2.639, 9.146, 16.08], [6.597, 4.623, 18.827], [6.598, 6.863, 17.329], [8.579, 5.717, 15.894], [4.656, 7.983, 18.824], [4.629, 10.298, 17.434], [6.602, 9.149, 15.893], [5.278, 0.002, 13.576], [3.959, 2.286, 13.575], [2.639, 0.002, 13.544], [2.64, 4.572, 13.538], [1.319, 2.286, 13.576], [0.001, 0.002, 13.576], [-0.0, 4.573, 13.575], [6.598, 2.288, 13.55], [5.279, 4.573, 13.576], [2.639, 6.095, 11.357], [5.278, 1.524, 11.357], [0.0, 6.095, 11.357], [3.959, 3.809, 11.357], [2.639, 1.524, 11.357], [-2.639, 6.095, 11.357], [1.32, 3.809, 11.357], [0.0, 1.524, 11.357], [-1.32, 3.809, 11.357], [3.959, 5.333, 9.175], [6.598, 0.762, 9.175], [1.32, 5.333, 9.175], [5.278, 3.047, 9.175], [3.959, 0.762, 9.175], [-1.32, 5.333, 9.175], [2.639, 3.047, 9.175], [1.32, 0.762, 9.175], [0.0, 3.047, 9.175], [-2.639, 4.571, 7.0], [-3.959, 6.856, 7.0], [2.639, 4.571, 7.0], [-1.32, 2.286, 7.0], [1.32, 6.856, 7.0], [0.0, 4.571, 7.0], [3.959, 2.286, 7.0], [-1.32, 6.856, 7.0], [1.32, 2.286, 7.0]]}, "structure_after_dft": {"cell_A": [[7.917, 0.0, 0.0], [-3.959, 6.856, 0.0], [0.0, 0.0, 25.856]], "symbols": ["Te", "Pt", "Te", "Te", "Pt", "Te", "Te", "Pt", "Te", "Te", "Pt", "Te", "Rh", "Rh", "Rh", "Rh", "Rh", "Rh", "Rh", "Rh", "Rh", "Rh", "Rh", "Rh", "Rh", "Rh", "Rh", "Rh", "Rh", "Rh", "Rh", "Rh", "Rh", "Rh", "Rh", "Rh", "Rh", "Rh", "Rh", "Rh", "Rh", "Rh", "Rh", "Rh", "Rh", "Rh", "Rh", "Rh"], "positions_A": [[2.633, 4.569, 18.788], [2.633, 6.837, 17.386], [4.588, 5.698, 15.85], [0.581, 7.956, 18.743], [0.639, 10.291, 17.386], [2.634, 9.14, 16.077], [6.592, 4.652, 18.741], [6.592, 6.854, 17.214], [8.595, 5.699, 15.85], [4.685, 7.956, 18.741], [4.628, 10.292, 17.385], [6.593, 9.167, 15.85], [5.274, 0.008, 13.572], [3.963, 2.278, 13.572], [2.639, 0.0, 13.607], [2.639, 4.571, 13.58], [1.314, 2.278, 13.571], [0.004, 0.008, 13.572], [-0.009, 4.57, 13.57], [6.597, 2.286, 13.559], [5.287, 4.57, 13.572], [2.639, 6.095, 11.366], [5.278, 1.524, 11.366], [0.0, 6.095, 11.366], [3.959, 3.809, 11.366], [2.639, 1.524, 11.366], [-2.639, 6.095, 11.366], [1.32, 3.809, 11.366], [0.0, 1.524, 11.366], [-1.32, 3.809, 11.366], [3.959, 5.333, 9.192], [6.598, 0.762, 9.192], [1.32, 5.333, 9.192], [5.278, 3.047, 9.192], [3.959, 0.762, 9.192], [-1.32, 5.333, 9.192], [2.639, 3.047, 9.192], [1.32, 0.762, 9.192], [0.0, 3.047, 9.192], [-2.639, 4.571, 7.02], [-3.959, 6.856, 7.02], [2.639, 4.571, 7.02], [-1.32, 2.286, 7.02], [1.32, 6.856, 7.02], [0.0, 4.571, 7.02], [3.959, 2.286, 7.02], [-1.32, 6.856, 7.02], [1.32, 2.286, 7.02]]}}, {"contact_thickness": "5 planes", "contact_strains": [-0.0146, -0.0146], "area_A2": 54.28, "weight": 0.5, "values": {"electron_barrier_eV": 1.052, "hole_barrier_eV": -0.401, "work_function_of_slab_underside_eV": 5.3, "vacuum_level_change_on_adding_sheet_eV": -0.54, "rigid_work_of_separation_J_per_m2": 2.032, "spacing_between_outer_planes_A": 2.347}, "largest_force_eV_per_A": 0.006, "structure_from_learned_potential": {"cell_A": [[7.917, 0.0, 0.0], [-3.959, 6.856, 0.0], [0.0, 0.0, 28.057]], "symbols": ["Te", "Pt", "Te", "Te", "Pt", "Te", "Te", "Pt", "Te", "Te", "Pt", "Te", "Rh", "Rh", "Rh", "Rh", "Rh", "Rh", "Rh", "Rh", "Rh", "Rh", "Rh", "Rh", "Rh", "Rh", "Rh", "Rh", "Rh", "Rh", "Rh", "Rh", "Rh", "Rh", "Rh", "Rh", "Rh", "Rh", "Rh", "Rh", "Rh", "Rh", "Rh", "Rh", "Rh", "Rh", "Rh", "Rh", "Rh", "Rh", "Rh", "Rh", "Rh", "Rh", "Rh", "Rh", "Rh"], "positions_A": [[0.67, 3.056, 21.048], [0.674, 5.369, 19.652], [2.666, 4.241, 18.269], [-1.296, 6.513, 21.057], [-1.293, 8.789, 19.626], [0.693, 7.652, 18.136], [4.662, 3.061, 21.049], [4.656, 5.372, 19.645], [6.625, 4.21, 18.105], [2.668, 6.534, 21.043], [2.667, 8.791, 19.58], [4.645, 7.658, 18.124], [5.285, -0.029, 15.764], [3.965, 2.256, 15.824], [2.64, -0.021, 15.772], [2.642, 4.543, 15.759], [1.318, 2.256, 15.822], [-0.003, -0.029, 15.763], [0.004, 4.548, 15.798], [6.6, 2.269, 15.787], [5.28, 4.546, 15.803], [2.639, 6.095, 13.586], [5.278, 1.524, 13.586], [0.0, 6.095, 13.586], [3.959, 3.809, 13.586], [2.639, 1.524, 13.586], [-2.639, 6.095, 13.586], [1.32, 3.809, 13.586], [0.0, 1.524, 13.586], [-1.32, 3.809, 13.586], [3.959, 5.333, 11.373], [6.598, 0.762, 11.373], [1.32, 5.333, 11.373], [5.278, 3.047, 11.373], [3.959, 0.762, 11.373], [-1.32, 5.333, 11.373], [2.639, 3.047, 11.373], [1.32, 0.762, 11.373], [0.0, 3.047, 11.373], [-2.639, 4.571, 9.174], [-3.959, 6.856, 9.174], [2.639, 4.571, 9.174], [-1.32, 2.286, 9.174], [1.32, 6.856, 9.174], [0.0, 4.571, 9.174], [3.959, 2.286, 9.174], [-1.32, 6.856, 9.174], [1.32, 2.286, 9.174], [-1.32, 3.809, 7.0], [-2.639, 6.095, 7.0], [3.959, 3.809, 7.0], [0.0, 1.524, 7.0], [2.639, 6.095, 7.0], [1.32, 3.809, 7.0], [5.278, 1.524, 7.0], [0.0, 6.095, 7.0], [2.639, 1.524, 7.0]]}, "structure_after_dft": {"cell_A": [[7.917, 0.0, 0.0], [-3.959, 6.856, 0.0], [0.0, 0.0, 28.057]], "symbols": ["Te", "Pt", "Te", "Te", "Pt", "Te", "Te", "Pt", "Te", "Te", "Pt", "Te", "Rh", "Rh", "Rh", "Rh", "Rh", "Rh", "Rh", "Rh", "Rh", "Rh", "Rh", "Rh", "Rh", "Rh", "Rh", "Rh", "Rh", "Rh", "Rh", "Rh", "Rh", "Rh", "Rh", "Rh", "Rh", "Rh", "Rh", "Rh", "Rh", "Rh", "Rh", "Rh", "Rh", "Rh", "Rh", "Rh", "Rh", "Rh", "Rh", "Rh", "Rh", "Rh", "Rh", "Rh", "Rh"], "positions_A": [[0.578, 3.386, 20.917], [0.633, 5.722, 19.558], [2.63, 4.571, 18.247], [-1.33, 6.856, 20.963], [-1.33, 9.122, 19.558], [0.626, 7.985, 18.02], [4.679, 3.387, 20.915], [4.625, 5.723, 19.558], [6.589, 4.597, 18.02], [2.629, 6.938, 20.915], [2.629, 9.141, 19.394], [4.631, 7.987, 18.02], [5.287, -0.003, 15.729], [3.961, 2.295, 15.727], [2.639, -0.001, 15.731], [2.638, 4.57, 15.725], [1.316, 2.294, 15.728], [-0.01, -0.003, 15.728], [0.006, 4.563, 15.73], [6.597, 2.285, 15.738], [5.27, 4.563, 15.728], [2.639, 6.095, 13.533], [5.278, 1.524, 13.533], [0.0, 6.095, 13.533], [3.959, 3.809, 13.533], [2.639, 1.524, 13.533], [-2.639, 6.095, 13.533], [1.32, 3.809, 13.533], [0.0, 1.524, 13.533], [-1.32, 3.809, 13.533], [3.959, 5.333, 11.332], [6.598, 0.762, 11.332], [1.32, 5.333, 11.332], [5.278, 3.047, 11.332], [3.959, 0.762, 11.332], [-1.32, 5.333, 11.332], [2.639, 3.047, 11.332], [1.32, 0.762, 11.332], [0.0, 3.047, 11.332], [-2.639, 4.571, 9.14], [-3.959, 6.856, 9.14], [2.639, 4.571, 9.14], [-1.32, 2.286, 9.14], [1.32, 6.856, 9.14], [0.0, 4.571, 9.14], [3.959, 2.286, 9.14], [-1.32, 6.856, 9.14], [1.32, 2.286, 9.14], [-1.32, 3.809, 6.97], [-2.639, 6.095, 6.97], [3.959, 3.809, 6.97], [0.0, 1.524, 6.97], [2.639, 6.095, 6.97], [1.32, 3.809, 6.97], [5.278, 1.524, 6.97], [0.0, 6.095, 6.97], [2.639, 1.524, 6.97]]}}], "notes_on_the_results": {"notes": ["in the slab's own method the sheet's valence edge lies at +0.08 eV from the Fermi level, so with 0.1 eV of smearing holes enter that band and hold the Fermi level there; the hole barrier uses HSE06's edge with its spin–orbit shift, which lies at +0.33 eV from that one", "a negative hole barrier means that there is none, and its size is overstated, by up to 0.33 eV, since in the slab's own method, which has no spin–orbit coupling, that band begins to fill so much later", "the sheet is bound by over 2 J/m², so mixed states probably fill its gap, and the barriers only say where the free sheet's edges would lie"]}, "run_times": ["starting structure from the learned potential PET-MAD, 2 runs (48 to 57 atoms): 53 to 110 s each on 16 vCPUs (AMD EPYC).", "r²SCAN+rVV10 relaxation in our DFT code, 2 runs (48 to 57 atoms): 237 to 710 s each on 16 vCPUs (AMD EPYC).", "r²SCAN+rVV10 single point in our DFT code, 2 runs (48 to 57 atoms): 212 to 253 s each on 16 vCPUs (AMD EPYC, Intel Xeon).", "r²SCAN+rVV10 single points on the whole and its two parts in our DFT code, 2 runs (48 to 57 atoms): 141 to 182 s each on 16 vCPUs (AMD EPYC, Intel Xeon)."]}